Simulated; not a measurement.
{"formula": "Au3SiBi", "space_group": "Imma", "property": "relaxed structure and formation energy", "method": {"name": "r²SCAN", "program": "dft", "known_error": "On compounds other than oxides and halides in our tests, it missed measured formation enthalpies by 0.06 eV per atom and volumes by 1.6% on average. Its competing phases and elements may have used any of our builds. Put on one zero, their energies agreed within 0.13 meV per atom in nine of ten, but about one magnetic run in fifty ended in another state."}, "notes": ["The values with spin–orbit coupling rest on a further run, with no atom moved. All the others leave it out.", "The hull is built from a list of measured and predicted phases of these elements, in the same method. Most of those were relaxed by a learned potential and then loosely by DFT, which in a few left the potential's cell as it was.", "In our tests the cohesive energies of 22 transition metals missed by 0.4 eV per atom on average, and a compound carries its elements' errors in proportion.", "Without spin–orbit coupling, which lowers free atoms of Tl, Pb, Bi and Po, the cohesive energy is too high.", "The states at the Fermi level are averaged over about 0.1 eV.", "A label such as Au1 counts that element's sites, in the structure's order.", "The formation energy is relative to fcc Au, diamond Si and rhombohedral Bi.", "Our list of phases has no other structure of this formula, so none was compared."], "structure": {"cell": {"a": 4.279, "b": 4.375, "c": 22.465}, "sites": [["Au", "4e", 0, 0.25, 0.0431], ["Au", "4e", 0, 0.25, 0.2957], ["Au", "4e", 0, 0.25, 0.7999], ["Si", "4e", 0, 0.25, 0.1499], ["Bi", "4e", 0, 0.25, 0.558]], "relaxed_in": "r²SCAN", "before_relaxation": {"source": "a calculated one from the Alexandria database", "space_group": "C2/m", "cell": {"a": 22.984, "b": 4.269, "c": 4.425, "beta": 100.57}, "sites": [["Au", "4i", 0.0417, 0, 0.2898], ["Au", "4i", 0.1992, 0, 0.9473], ["Au", "4i", 0.2959, 0, 0.5458], ["Si", "4i", 0.1484, 0, 0.398], ["Bi", "4i", 0.4385, 0, 0.1906]]}}, "values": {"formation_energy_eV_per_atom": 0.029, "energy_above_hull_meV_per_atom": 43, "cohesive_energy_eV_per_atom": 3.41, "band_gap_eV": 0.0, "states_at_fermi_level_per_eV_per_atom": 0.27, "unenhanced_sommerfeld_coefficient_mJ_per_K2_per_mol_of_atoms": 0.65, "density_g_per_cm3": 13.08, "volume_Å3_per_atom": 21.03, "magnetic_order": "none", "formation_energy_with_spin_orbit_eV_per_atom": 0.035, "band_gap_with_spin_orbit_eV": 0.0, "states_at_fermi_level_with_spin_orbit_per_eV_per_atom": 0.29, "dimensions_of_bonding": 3, "is_polar": false, "nearest_neighbours_Å": {"Au–Si": 2.4, "Au–Bi": 3.08}, "neighbours": {"Au1": "1 Si at 2.40 Å, 2 Au at 2.92 Å and 6 Bi (4 at 3.08 and 2 at 3.12 Å)", "Au2": "2 Si at 2.46 Å (120° apart) and 8 Au (2 at 2.97, 4 at 3.06 and 2 at 3.07 Å)", "Au3": "2 Si at 2.46 Å (125° apart) and 8 Au (4 at 3.06, 2 at 3.07 and 2 at 3.10 Å)", "Si": "5 Au (1 at 2.40 and 4 at 2.46 Å) [distorted square pyramid]", "Bi": "6 Au (4 at 3.08 and 2 at 3.12 Å) and 2 Bi at 3.40 Å"}, "shortest_distances_of_other_pairs_Å": {"Si–Bi": 3.69}, "lowest_mixture_of_other_formulas": [{"formula": "Au4Si", "space_group": "I-42m", "share_of_atoms": 0.5, "formation_energy_eV_per_atom": -0.019, "structure_is_from": "OQMD"}, {"formula": "AuBi", "space_group": "P6_3/mmc", "share_of_atoms": 0.4, "formation_energy_eV_per_atom": -0.012, "structure_is_from": "Alexandria"}, {"formula": "Si", "share_of_atoms": 0.1}], "energy_above_that_mixture_meV_per_atom": 43}, "notes_on_the_results": {"notes": ["DFT reaches this structure both by itself and after a learned potential has taken the relaxation's first steps. No distortion of lower symmetry was looked for, except any that an order of spins or orbitals brings, so the crystal may be unstable against one.", "The crystal's relaxation began in space group C2/m with 10 atoms in the primitive cell, and ended within 0.03 Å of the higher symmetry of space group Imma.", "No lower state came from starting with parallel spins."]}, "run_times": {"relaxation_and_ground_state": ["The learned potential PET-MAD, first guess at the structure, which DFT may not use (10 atoms): 18 s on 4 vCPUs (AMD EPYC).", "r²SCAN single point, 3 runs (10 atoms): from 13 s (144 k-points, light settings) to 16 s (49 k-points, spin-polarised) on 4 vCPUs (AMD EPYC), summing to 44 s.", "r²SCAN single point, 2 runs (10 atoms, 144 k-points, spin-polarised, light settings): 9 to 10 s each on 16 vCPUs (AMD EPYC).", "r²SCAN relaxation, 3 runs (10 atoms): from 6 s (80 k-points, 4 steps) to 46 s (480 k-points, 4 steps) on 16 vCPUs, summing to 67 s.", "r²SCAN single point with band energies (10 atoms, 243 k-points, bands at 290 k-points): 17 s on 16 vCPUs (AMD EPYC).", "r²SCAN single point with density of states (10 atoms, 100 k-points, 800-point k-mesh for the density of states): 18 s on 16 vCPUs (AMD EPYC).", "r²SCAN+SOC single point with density of states (10 atoms, 100 k-points, 800-point k-mesh for the density of states): 44 s on 16 vCPUs (AMD EPYC).", "Together these used 48 vCPU-minutes."]}}